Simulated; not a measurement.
{"formula": "C14H6K2O18Tb2", "space_group": "P-1", "property": "surface energy and band edges", "of": {"face": "(0 1 -1)", "termination": "H (out of HO), with half a plane of H at 0.39 Å, K at 0.56 Å, O at 0.74 Å, O (out of HO) at 0.89 Å and H at 1.42 Å beneath it as cut"}, "method": {"name": "r²SCAN+rVV10 on a slab, with HSE06 for the band edges that are marked so", "program": "our DFT code", "known_error": "In our tests on ten faces, ionisation energies were on average 0.4 eV off in HSE06 and 0.8 in r²SCAN, and up to 1.1 and 1.7 too low (MgO), and seven faces' affinities 0.3 and 0.4 eV off on average, and up to 0.9 and 1.2; the surface energy is untested."}, "notes": ["The band edges are the crystal's own, and leave out the face's states in the gap.", "The cut isn't flat, but goes round some atoms.", "The cut breaks 13.7 K–O (2.79 to 3.42 Å) bonds per nm², besides 5.5 H···O (1.67 to 1.75 Å) hydrogen bonds, for the two new faces together.", "The band edges leave out the 4f levels of Tb, which may really lie in the gap and set the ionisation energy or the affinity.", "The slab is bare and stoichiometric. A learned potential (PET-OMat) chose its cut and starting positions, from which r²SCAN+rVV10 relaxed it, with its middle held. A reconstruction may have been missed.", "The remaining notes are on the crystal's structure and ground state.", "Tb is calculated as trivalent, with its 4f electrons held in the core, so their moment and levels are left out. Its PAW file is pslibrary's, regenerated with an added f projector that was set by agreement with VASP.", "Tb's filled 4f level can really lie above the anions' bands, and narrow the gap greatly.", "The gap in r²SCAN+rVV10 is usually too narrow, unless a real 4f level lies inside it."], "caution": "Some of these results are doubtful; see the notes after them.", "structure": {"cell": {"a": 6.619, "b": 7.488, "c": 10.797, "alpha": 100.44, "beta": 103.08, "gamma": 106.99}, "sites": [["K", "2i", 0.1317, 0.3765, 0.3966], ["Tb", "2i", 0.1313, 0.8463, 0.2467], ["H", "2i", 0.1344, 0.1754, 0.1102], ["H", "2i", 0.363, 0.2307, 0.2249], ["H", "2i", 0.4399, 0.7848, 0.9357], ["C", "2i", 0.0315, 0.4375, 0.045], ["C", "2i", 0.2964, 0.4799, 0.7259], ["C", "2i", 0.3682, 0.1316, 0.8067], ["C", "2i", 0.4004, 0.4858, 0.8671], ["C", "2i", 0.4346, 0.3246, 0.9042], ["C", "2i", 0.466, 0.6594, 0.964], ["C", "2i", 0.484, 0.0995, 0.5085], ["O", "2i", 0.0078, 0.2667, 0.9883], ["O", "2i", 0.1009, 0.5146, 0.1662], ["O", "2i", 0.1116, 0.3472, 0.6625], ["O", "2i", 0.1649, 0.0363, 0.7561], ["O", "2i", 0.2089, 0.1383, 0.1853], ["O", "2i", 0.3065, 0.1017, 0.4378], ["O", "2i", 0.3635, 0.759, 0.4089], ["O", "2i", 0.392, 0.6088, 0.6789], ["O", "2i", 0.4797, 0.9259, 0.2138]], "relaxed_in": "r²SCAN+rVV10", "starting_structure": "a measured one from the Crystallography Open Database", "slab": {"atoms": 126, "thickness_A": 19.7, "surface_cell": {"a": 6.62, "b": 11.22, "gamma": 100.2}}}, "values": {"surface_energy_J_per_m2": 0.37, "ionisation_energy_eV": 6.03, "electron_affinity_eV": 2.55, "ionisation_energy_hse06_eV": 6.66, "electron_affinity_hse06_eV": 2.13, "gap_at_face_eV": 3.27, "filled_surface_states_above_valence_top_eV": 0.21, "tensile_surface_stress_averaged_over_directions_N_per_m": 0.3, "outer_atoms_move_out_from_slab_middle_A": {"H": -0.47}}, "ground_state": {"method": "r²SCAN+rVV10", "program": "our DFT code", "energy_above_hull_meV_per_atom": 98, "magnetic_order_without_4f_moments": "none"}, "notes_on_the_results": {"notes": ["Relaxing moves H atoms by up to 1.0 Å, so the values are of a face that has rearranged, and may no longer end as it was cut."]}, "run_times": {"this_property": ["The learned potential PET-OMat, first guess at the structure, which DFT may not use (42 atoms): 30 s on 4 vCPUs (AMD EPYC).", "The learned potential PET-OMat, screening and relaxations of candidate slabs, 5 runs: from 3.6 min (at most 128 atoms, 1 face) to 25 min (at most 128 atoms, 12 faces) on 16 vCPUs, summing to 47 min.", "Our DFT code, r²SCAN+rVV10 relaxation in a fixed cell, 4 runs (cell with vacuum): from 40 s (84 atoms, 6 k-points, 9 steps) to 95 s (126 atoms, 9 k-points, 8 steps) on 16 vCPUs (AMD EPYC), summing to 3.9 min.", "Our DFT code, r²SCAN+rVV10 single point, 18 runs: from 7 s (42 atoms, 30 k-points) to 8.8 min (126 atoms, 42 k-points, cell with vacuum) on 16 vCPUs, summing to 28 min.", "Our DFT code, r²SCAN+rVV10 single point with band energies, 4 runs: from 9 s (42 atoms, 18 k-points, bands at 1 k-point) to 92 s (126 atoms, 12 k-points, bands at 20 k-points, cell with vacuum) on 16 vCPUs (AMD EPYC), summing to 3.0 min.", "Our DFT code, HSE06 single point with band energies (42 atoms, 18 k-points, bands at 3 k-points): 4.9 min on 16 vCPUs (AMD EPYC).", "Our DFT code, HSE06 single point, 2 runs (84 atoms, 4 k-points, cell with vacuum): 15 to 85 min each on 16 vCPUs (AMD EPYC).", "Together these used 50 vCPU-hours.", "These runs were for 5 cuts of its faces together."]}}